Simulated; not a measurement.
{"formula": "HoCu3Mn4O12", "space_group": "Im-3", "property": "magnetic moments under pressure", "method": {"name": "r²SCAN+U (U = 1.7 eV on Mn), from cells of slightly less and more volume with the shape and atoms relaxed, at 0 K", "program": "our DFT code", "known_error": "In our tests of r²SCAN on three strongly magnetic metals, the net moment's fall with pressure was within 12% of the measured one in two of them, but three times too small in YFe₂, and in 29 crystals whose d ln m/d ln V was 1 or more, another meta-GGA found no magnetic order in half, and typically differed by a factor of two in the rest; none of those tests used our PAW files with 4f in the core."}, "notes": ["The remaining notes are on the crystal's structure and ground state.", "Ho is calculated as trivalent, with its 4f electrons held in the core, so their moment and levels are left out. Its PAW file is pslibrary's, regenerated with an added f projector that was set by agreement with VASP.", "r²SCAN binds monovalent Cu in oxides too weakly against divalent Cu and the metal, by about 0.1 eV for each Cu atom in our test against measurement. So it makes Cu₂O unstable against CuO and Cu, though the real one is stable.", "r²SCAN+U can choose the wrong magnetic order, or give one to a crystal that really has none."], "caution": "The crystal's structure or ground state is in some doubt; see the notes after the results.", "values": {"log_moment_slope_with_log_volume": 0.74, "hydrostatic_bulk_modulus_GPa": 222}, "structure": {"cell": {"a": 7.247}, "sites": [["Ho", "2a", 0, 0, 0], ["Cu", "6b", 0, 0.5, 0.5], ["Mn", "8c", 0.25, 0.25, 0.25], ["O", "24g", 0, 0.1767, 0.2973]], "relaxed_in": "r²SCAN+U (U = 1.7 eV on Mn)", "starting_structure": "a calculated one from the Materials Project"}, "ground_state": {"method": "r²SCAN+U", "program": "our DFT code", "energy_above_hull_meV_per_atom": 12, "magnetic_order_without_4f_moments": "ferrimagnetic"}, "notes_on_the_results": {"notes": ["With 2% less and more volume (steps of 0.02 in ln V), and the shape and atoms relaxed, in the same magnetic order, the pressure changes by +4.65 and −4.22 GPa, which is a bulk modulus of 222 GPa.", "The integral of the spin density's size, which is 0.84 μB per atom, changes by −1.44% when squeezed and by +1.54% when stretched, so d ln m/d ln V is 0.74. The net moment doesn't change.", "The remaining notes are on the crystal's structure and ground state.", "The crystal comes out as a metal with its U, which suits insulators: a U favours moments, and an order of charges or orbitals that would open a gap can be missed."]}, "run_times": {"this_property": ["Our DFT code, r²SCAN+U relaxation in a fixed cell, 3 runs (20 atoms, 8×8×8 k-mesh, spin-polarised): from 17 s (2 steps) to 29 s (3 steps) on 16 vCPUs, summing to 75 s."]}}